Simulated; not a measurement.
{"material": "amorphous Sn₅₀In₂₅Zn₂₅ oxide", "family": "amorphous oxide semiconductors", "design": {"base": "Sn", "second": "Zn", "second_percent": 25, "third": "In", "third_percent": 25, "fourth": null, "fourth_percent": 0}, "nominal_atomic_percent": {"In": 9.52, "O": 61.9, "Sn": 19.05, "Zn": 9.52}, "method": "One cell of this glass, which learned potentials quenched from the melt and DFT then relaxed. One cell's values scatter about the glass's. Springs kept the hot anions from pairing. So fast a quench leaves more disorder than a real glass has, and the composition may really crystallise or unmix. VASP then calculated the cells in r²SCAN+rVV10 at one k-point, without spin. A cell counts as relaxed if no force is over 0.15 eV/Å. A learned potential proposes how the ions follow a strain or a field, and directions in which it slides are pinned. That can leave one cell's modulus a fifth too high. The moduli are Voigt's averages, an upper bound. Neighbours are counted within 1.32 times the cation's usual distance to its three nearest anions, and their means are over the cations. The mean bond length averages each kind of bond's median. The formation energy is from the elements' crystals and molecules, whose runs had their own cutoff and k-meshes, with no correction. The electrons' responses are plain r²SCAN's. The spectrum is of independent electrons on a finer mesh, with the empty bands raised by HSE06's shift. Tauc's line is fitted where α is 30,000 to 200,000 per cm, and no gap is given where it ends well below the cells' lowest transitions. The index is at 633 nm, from ε∞ in a finite field, with that spectrum's dispersion.", "check_against_measurements": {"summary": "Against measurements on dense films and bulk glasses of oxides and oxynitrides, this method's mean error, and its root-mean-square error in a change, were: density 1% low and 5% (45 cases); Young's modulus 18% low and 21% (29 cases); index 1% high and 3% (34 cases); dielectric constant κ 3% low and 37% (76 cases); Tauc gap 13% low and 23% (31 cases, and 1 with no value). Over amorphous materials of all sorts, they were 1% high and 2% for 50 bond lengths, and 1% high and 13% for 53 coordination numbers. No formation energy or thermal conductivity was compared.", "properties": {"density": {"bar": "met", "least_change_taken_as_resolved": "12%"}, "Young's modulus": {"bar": "missed, with an error in a change of 21% (23% among films), against a bar of 11% and 64% for predicting no change", "least_change_taken_as_resolved": "26%"}, "refractive index": {"bar": "missed, with an error in a change of 4.1% among films, against a bar of 3.5% and 19% for predicting no change", "least_change_taken_as_resolved": "7%"}, "dielectric constant κ": {"bar": "missed, with an error in a change of 37% (45% among films), against a bar of 15% and 90% for predicting no change", "least_change_taken_as_resolved": "57%"}, "mean bond length": {"bar": "missed, with an error in a change of 2.7% among films, against a bar of 2% and 22% for predicting no change", "least_change_taken_as_resolved": "4%"}, "mean coordination number": {"bar": "missed, with an error in a change of 13% (15% among films), against a bar of 10% and 69% for predicting no change", "least_change_taken_as_resolved": "17%"}}}, "atoms_in_the_cell": {"In": 10, "O": 62, "Sn": 19, "Zn": 9}, "density_g_per_cm3": 6.195, "youngs_modulus_gpa": 90.473, "mean_coordination": 5.342, "mean_bond_length_angstrom": 2.07, "formation_energy_ev_per_atom": -1.692, "bulk_modulus_gpa": 86.915, "shear_modulus_gpa": 34.102, "failures": [], "structure_from_the_learned_potential": {"cubic_cell_side_angstrom": 11.034, "positions_angstrom": {"In": [[5.02, 9.375, 9.669], [8.372, 10.851, 9.359], [5.003, 6.908, 4.355], [4.128, 9.861, 2.8], [2.449, 1.331, 7.651], [8.646, 6.933, 3.779], [0.722, 10.547, 1.92], [10.029, 8.711, 7.332], [7.089, 7.23, 6.82], [1.61, 4.614, 7.695]], "O": [[6.565, 10.804, 6.31], [8.171, 8.393, 8.154], [0.813, 3.268, 3.723], [5.148, 5.415, 2.714], [3.016, 10.318, 9.121], [8.231, 1.505, 7.906], [5.25, 8.413, 7.52], [0.208, 7.846, 8.958], [3.649, 3.248, 3.865], [2.032, 1.923, 9.679], [4.666, 7.902, 2.406], [7.657, 6.568, 1.862], [8.0, 8.957, 3.079], [10.284, 5.91, 1.095], [9.487, 10.856, 5.415], [2.368, 6.585, 7.283], [2.802, 3.192, 6.808], [8.636, 8.288, 5.59], [10.89, 2.994, 0.785], [4.535, 1.815, 10.896], [4.309, 10.267, 0.565], [0.709, 4.726, 9.643], [7.57, 0.401, 0.667], [5.902, 3.166, 8.794], [8.665, 5.895, 9.824], [3.303, 4.262, 0.754], [3.595, 7.71, 9.561], [2.178, 1.105, 1.714], [5.051, 0.694, 2.787], [1.45, 5.364, 2.106], [7.619, 0.655, 3.77], [5.603, 9.142, 4.6], [9.608, 5.092, 3.774], [3.072, 8.939, 5.713], [6.953, 6.434, 4.917], [2.918, 6.318, 4.171], [5.856, 5.189, 10.926], [4.338, 0.603, 7.26], [0.551, 0.546, 3.86], [3.128, 0.381, 4.64], [7.984, 3.517, 0.035], [3.465, 4.917, 9.146], [8.792, 9.207, 10.605], [1.627, 7.31, 0.264], [2.02, 9.328, 3.103], [6.212, 8.112, 10.865], [0.146, 7.21, 3.897], [4.701, 5.708, 6.172], [0.567, 8.65, 6.015], [5.874, 2.51, 5.862], [1.334, 10.251, 11.006], [9.818, 1.289, 10.229], [0.998, 0.44, 6.531], [10.103, 10.575, 8.202], [6.285, 10.994, 9.121], [0.09, 2.67, 7.903], [9.72, 2.46, 5.511], [9.785, 0.349, 1.975], [0.321, 5.439, 6.247], [10.498, 8.856, 1.74], [9.144, 2.809, 2.664], [6.268, 6.121, 8.387]], "Sn": [[0.617, 7.264, 1.998], [1.815, 8.707, 9.766], [3.265, 4.832, 2.734], [0.178, 2.718, 9.883], [5.776, 6.724, 1.224], [6.234, 1.468, 7.605], [2.917, 0.547, 10.894], [7.672, 9.946, 4.845], [2.243, 1.85, 3.599], [10.057, 1.135, 6.999], [9.558, 1.259, 3.914], [4.286, 6.508, 8.003], [4.638, 3.717, 10.331], [4.71, 9.913, 6.27], [1.556, 10.145, 5.072], [1.48, 6.923, 5.458], [10.73, 4.258, 2.337], [8.66, 9.741, 1.419], [8.901, 1.981, 0.836]], "Zn": [[7.208, 4.619, 9.345], [5.886, 1.523, 4.259], [10.451, 4.161, 5.249], [4.447, 3.806, 5.939], [7.79, 7.618, 9.864], [2.24, 5.52, 10.751], [8.387, 5.263, 0.699], [5.715, 0.723, 0.984], [10.529, 6.317, 9.996]]}}, "structure_relaxed_by_dft": {"cubic_cell_side_angstrom": 11.014, "positions_angstrom": {"In": [[5.019, 9.359, 9.644], [8.353, 10.817, 9.335], [4.976, 6.897, 4.358], [4.109, 9.836, 2.79], [2.439, 1.331, 7.642], [8.639, 6.926, 3.772], [0.703, 10.534, 1.898], [9.992, 8.683, 7.331], [7.064, 7.223, 6.803], [1.609, 4.609, 7.695]], "O": [[6.552, 10.775, 6.305], [8.116, 8.421, 8.14], [0.86, 3.292, 3.704], [5.139, 5.396, 2.727], [3.002, 10.308, 9.077], [8.222, 1.498, 7.88], [5.221, 8.403, 7.49], [0.199, 7.831, 8.943], [3.674, 3.218, 3.871], [2.036, 1.937, 9.673], [4.618, 7.876, 2.394], [7.646, 6.575, 1.851], [7.959, 8.946, 3.076], [10.273, 5.924, 1.1], [9.474, 10.829, 5.397], [2.362, 6.586, 7.291], [2.792, 3.191, 6.789], [8.632, 8.275, 5.579], [10.899, 2.98, 0.8], [4.529, 1.805, 10.874], [4.296, 10.237, 0.558], [0.708, 4.723, 9.639], [7.558, 0.395, 0.646], [5.887, 3.153, 8.775], [8.663, 5.878, 9.78], [3.299, 4.238, 0.768], [3.597, 7.702, 9.554], [2.184, 1.096, 1.71], [5.037, 0.686, 2.777], [1.462, 5.377, 2.092], [7.599, 0.668, 3.765], [5.579, 9.135, 4.575], [9.587, 5.079, 3.768], [3.052, 8.896, 5.672], [6.934, 6.438, 4.897], [2.905, 6.271, 4.19], [5.855, 5.161, 10.927], [4.325, 0.614, 7.229], [0.549, 0.551, 3.839], [3.122, 0.337, 4.615], [8.011, 3.509, 0.011], [3.454, 4.909, 9.139], [8.789, 9.174, 10.576], [1.639, 7.323, 0.271], [1.985, 9.273, 3.069], [6.2, 8.107, 10.864], [0.138, 7.189, 3.91], [4.697, 5.701, 6.174], [0.554, 8.635, 6.022], [5.878, 2.516, 5.852], [1.325, 10.237, 10.971], [9.82, 1.278, 10.207], [1.003, 0.44, 6.503], [10.098, 10.549, 8.189], [6.268, 10.979, 9.104], [0.1, 2.661, 7.89], [9.731, 2.453, 5.493], [9.75, 0.336, 1.969], [0.305, 5.443, 6.265], [10.46, 8.838, 1.751], [9.138, 2.806, 2.654], [6.262, 6.127, 8.391]], "Sn": [[0.645, 7.284, 2.019], [1.811, 8.693, 9.736], [3.258, 4.805, 2.746], [0.18, 2.725, 9.873], [5.756, 6.707, 1.232], [6.225, 1.463, 7.584], [2.914, 0.544, 10.867], [7.652, 9.934, 4.839], [2.253, 1.835, 3.591], [10.047, 1.127, 6.985], [9.535, 1.257, 3.902], [4.279, 6.497, 8.001], [4.623, 3.706, 10.313], [4.679, 9.902, 6.241], [1.525, 10.11, 5.048], [1.479, 6.915, 5.468], [10.723, 4.269, 2.329], [8.624, 9.699, 1.408], [8.898, 1.966, 0.833]], "Zn": [[7.205, 4.598, 9.323], [5.865, 1.543, 4.239], [10.438, 4.165, 5.245], [4.441, 3.798, 5.922], [7.758, 7.586, 9.839], [2.234, 5.516, 10.762], [8.375, 5.261, 0.688], [5.711, 0.711, 0.977], [10.517, 6.313, 10.006]]}}, "run_times": ["melt and quench on the learned potential PET-MAD-S 1.6 (with VASP's single points, to correct its pressure), 6 runs (97 to 102 atoms): 2,290 to 3,755 s each on 16 vCPUs (AMD EPYC, Intel Xeon).", "r²SCAN+rVV10 relaxation in VASP, 6 runs (97 to 102 atoms): 560 to 13,955 s each on 16 vCPUs (AMD EPYC, Intel Xeon).", "r²SCAN response to a field in VASP, 4 runs (97 to 102 atoms): 2,036 to 4,062 s each on 16 vCPUs (AMD EPYC).", "r²SCAN+rVV10 force constants in VASP, 4 runs (97 to 102 atoms): 1,579 to 1,780 s each on 16 vCPUs (AMD EPYC, Intel Xeon).", "r²SCAN+rVV10 elastic constants in VASP, 6 runs (97 to 102 atoms): 2,221 to 5,399 s each on 16 vCPUs (AMD EPYC, Intel Xeon).", "HSE06 levels in VASP, 4 runs (97 to 102 atoms): 248 to 398 s each on 16 vCPUs (AMD EPYC).", "r²SCAN optical spectrum in VASP, 4 runs (97 to 102 atoms): 1,007 to 2,459 s each on 16 vCPUs (AMD EPYC, Intel Xeon)."]}